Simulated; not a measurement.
{"formula": "SrCa3O4", "space_group": "Pm-3m", "property": "point defect", "of": {"defect": "Li on Sr's site"}, "method": {"name": "HSE06 supercell at one k-point, with the atoms held where r²SCAN left them after a search in PBEsol, and corrected for its size", "program": "VASP 6.6.1, with our DFT code for the band gap and the permittivities, and pydefect 0.10.1 for the correction", "known_error": "Only two deep acceptors' levels were checked, which were 0.06 and 0.13 eV deeper than measured; it binds localised holes less deeply than our study in r²SCAN, by up to 2 eV in the widest gaps."}, "notes": ["Charges from +1 to −1 were calculated, in a supercell of 64 atoms whose images lie 9.8 Å apart. There, at one mean-value k-point, away from Γ, VASP relaxed ten defect structures with PBEsol, and then, with r²SCAN, the best at each charge that the defect held. A relaxation stops, often at its first step in the second functional, once it is predicted to gain under 4 meV more in the first or 8 meV in the second, and that gain is counted. One that runs out of steps may have up to 50 meV left. The size correction (after Kumagai and Oba) uses a static permittivity of 18.2.", "Only the nearest neighbours are listed, so longer bonds may be left out.", "The remaining notes are on the crystal's structure and ground state.", "The gap in r²SCAN is typically 20 to 30% too narrow, by our tests."], "caution": "Some of these results are doubtful; see the notes after them.", "structure": {"cell": {"a": 4.901}, "sites": [["Sr", "1a", 0, 0, 0], ["Ca", "3c", 0, 0.5, 0.5], ["O", "1b", 0.5, 0.5, 0.5], ["O", "3d", 0.5, 0, 0]], "relaxed_in": "r²SCAN", "starting_structure": "a calculated one from the Materials Project"}, "values": {"host_band_gap_eV": 5.03, "stable_charges": [0, -1], "further_charges_may_be_stable": true, "transition_levels": [{"charges": "0/-1", "above_valence_band_eV": null, "below_conduction_band_eV": null}]}, "ground_state": {"method": "r²SCAN", "program": "our DFT code", "energy_above_hull_meV_per_atom": 45, "magnetic_order": "none"}, "notes_on_the_results": {"notes": ["VASP then ran HSE06 on two of the defect's structures and on the perfect cell, with the atoms held. Those are the states that were stable in r²SCAN or might become so, and the hybrid hasn't tested any other charge. The valence-band top is the perfect cell's highest level, moved by r²SCAN's step from its k-point to the true top, and the gap of 5.0 eV is HSE06's by our DFT code.", "As the Fermi level rises through the gap, the defect's charge goes from 0 to −1. (0/−1) isn't settled: at a charge of 0, the study in r²SCAN, with self-interaction taken out, traps its hole, and the hybrid binds it less than that study does, and by under 0.6 eV if at all, on a structure from that study. It isn't known whether the defect can turn positive.", "Counting from the valence-band top, the study from r²SCAN's energies, in the same gap, has (0/−1) at 0.91 eV. That study's energy at a charge of 0 isn't plain r²SCAN's, whose self-interaction tends to spread a carrier. The trapped hole's energy is taken from its orbital, as calculated in the same structure without that carrier.", "At a charge of −1, it has 6 O at 2.38 to 2.45 Å, where Sr had 6 O at 2.45 Å.", "With self-interaction taken out, the study in r²SCAN traps a hole 0.91 eV from the valence-band top, at a charge of 0. Methods can differ by half an eV or more on such a carrier, even on one structure.", "These further numbers aren't settled. A state at a charge of 0 isn't counted, since a carrier is bound less than in r²SCAN with its self-interaction taken out. If it is counted, then by HSE06's own states, at 0 and −1, (0/−1) lies 0.45 eV above the valence-band top.", "No starting structure put a second hole into the first one's distortion, so a state with two may lie lower than any here, which would deepen its level or add one.", "HSE06 often makes so wide a gap too narrow, by a few tenths of an eV or, in the widest, by over 2 eV, so levels may lie further from one edge or both than is given, and one just inside the true gap may be missed."]}, "run_times": {"this_property": ["Our DFT code, r²SCAN single point (8 atoms, 5×5×5 k-mesh): 4 s on 4 vCPUs (Intel Xeon 6975P-C).", "Our DFT code, HSE06 single point (8 atoms, 54 k-points): 6 s on 16 vCPUs (Intel Xeon).", "Our DFT code, r²SCAN single point with band energies (8 atoms, 256 k-points, bands at 4 k-points): 6 s on 4 vCPUs (Intel Xeon 6975P-C).", "Our DFT code, r²SCAN DFPT Γ-point phonons, permittivity and Born charges with their ground state (8 atoms, 5×5×5 k-mesh, further k-points of its own for the field's response): 37 s on 4 vCPUs (Intel Xeon Platinum 8375C).", "pydefect, finite-size charge corrections, 13 runs: 2 to 3 s each on 4 vCPUs, summing to 36 s.", "Its runs, timed or not, include those on the perfect crystal, and the semilocal search for the defect's structures."]}}